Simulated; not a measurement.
{"formula": "Ga3AsTe2Se", "space_group": "Cm", "property": "electric field gradients and quadrupole couplings", "method": {"name": "r²SCAN+rVV10", "program": "dft", "known_error": "In our tests on 74 crystals, 83 quadrupole couplings of various elements lay typically 10% from the measured ones, and within 25% four times in five, though small ones can be far off."}, "notes": ["The gradients are for atoms at rest. Vzz is the tensor's principal value of largest size. A coupling is the size of eQVzz/h, for the isotope's tabulated quadrupole moment Q (Stone, IAEA, INDC(NDS)-0833, 2021). A site's number counts its element's sites in the structure's order.", "Spin–orbit coupling is left out, which can move the gradients at and beside Te. In our tests it moved some heavy elements' by next to nothing, and Bi's in Bi₂Se₃ by over half.", "The remaining notes are on the crystal's structure and ground state.", "Without spin–orbit coupling, a narrow gap in r²SCAN+rVV10 of a compound of Sb, Te, Hg or Tl can be too wide as well as too narrow."], "structure": {"cell": {"a": 13.361, "b": 4.065, "c": 7.073, "beta": 99.12}, "sites": [["Ga", "2a", 0, 0, 0], ["Ga", "2a", 0.2358, 0, 0.7912], ["Ga", "2a", 0.4863, 0, 0.527], ["As", "2a", 0.4242, 0, 0.8335], ["Te", "2a", 0.6836, 0, 0.5537], ["Te", "2a", 0.9103, 0, 0.3132], ["Se", "2a", 0.1775, 0, 0.0867]], "relaxed_in": "r²SCAN+rVV10", "starting_structure": "a calculated one, made by putting other elements into a structure from the Materials Project or the Crystallography Open Database and relaxing it with the learned potential PET-OMat"}, "values": {"sites": {"Ga1": {"Vzz_1e21_V_per_m2": 5.45, "asymmetry": 0.74, "isotope": "69Ga", "quadrupole_coupling_size_MHz": 22.5, "highest_NQR_line_MHz": 12.2}, "Ga2": {"Vzz_1e21_V_per_m2": -5.06, "asymmetry": 0.25, "isotope": "69Ga", "quadrupole_coupling_size_MHz": 20.9, "highest_NQR_line_MHz": 10.6}, "Ga3": {"Vzz_1e21_V_per_m2": -3.33, "asymmetry": 0.47, "isotope": "69Ga", "quadrupole_coupling_size_MHz": 13.8, "highest_NQR_line_MHz": 7.13}, "As": {"Vzz_1e21_V_per_m2": 1.99, "asymmetry": 0.31, "Vzz_axis": "at 19° to its shortest bond (to Ga)", "isotope": "75As", "quadrupole_coupling_size_MHz": 15.0, "highest_NQR_line_MHz": 7.59}, "Te1": {"Vzz_1e21_V_per_m2": -22.7, "asymmetry": 0.31}, "Te2": {"Vzz_1e21_V_per_m2": -26.9, "asymmetry": 0.0}, "Se": {"Vzz_1e21_V_per_m2": -34.9, "asymmetry": 0.4}}}, "ground_state": {"method": "r²SCAN+rVV10", "program": "dft", "energy_above_hull_meV_per_atom": 17, "magnetic_order": "none"}, "notes_on_the_results": {"notes": ["By Löwdin's projections, As's p orbital along the axis of Vzz holds 1.19 electrons, and the two across it 1.22 each on average. These counts move charge from anions to cations, so they compare only between sites with like neighbours, and to about 0.03 electron. In our tests an imbalance of under 0.2 electron followed the gradient poorly."]}, "run_times": {"this_property": ["r²SCAN+rVV10 single point with electric field gradients (7 atoms, 225 k-points): 34 s on 4 vCPUs (AMD EPYC).", "r²SCAN+rVV10 single point (7 atoms, 225 k-points): 41 s on 4 vCPUs (AMD EPYC).", "Together these used 5.0 vCPU-minutes."]}}